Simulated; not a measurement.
{"title": "Selective deposition: binding and first reactions of Hthd [2,2,6,6-tetramethyl-3,5-heptanedione (enol)] on amorphous SiO₂ with 4.1 OH per nm²", "notation": "A star marks what is bound to the surface. thd is 2,2,6,6-tetramethyl-3,5-heptanedionato.", "series": [{"series": "Selective deposition: Hthd [2,2,6,6-tetramethyl-3,5-heptanedione (enol)] on each surface", "what_changes": "the surface"}, {"series": "Selective deposition: each inhibitor on amorphous SiO₂ with 4.1 OH per nm²", "what_changes": "the inhibitor"}], "method": {"slab": "The slab was cut from a glass that the learned potential PET-MAD-S 1.6 quenched from the melt, and that r²SCAN+rVV10 relaxed to zero stress. Its lower part is held, and the cut bonds there are capped with H or OH. That potential chose which silanols to condense, and annealed the top, and r²SCAN+rVV10 then chose among several forms. For this record DFT relaxed all but the 34 held atoms of the slab's 101 (Si₂₉H₁₂O₆₀), in a periodic cell of 12.05 by 12.04 Å at 91° (1.45 nm²) that is 32.5 Å high.", "dft": "Plane-wave PAW DFT, with a cutoff of 540 eV (around which the plane waves fade out), the Γ point alone, Gaussian smearing of 0.01 eV and a dipole correction. Each gas is one molecule in a box, at the same cutoff. Structures were converged on r²SCAN+rVV10's own forces, to 0.03 eV/Å unless a doubt says otherwise, by our optimiser, in which a learned potential only chooses the next point. Each energy is then a single point with a search for lower electronic states, magnetic ones included. The values in HSE06-D3(BJ), optB88-vdW, rev-vdW-DF2 and ωB97M-V are such single points on r²SCAN+rVV10's structures, and not those methods' own minima or saddles.", "search_for_poses": "Poses of the whole molecule were proposed by the learned potential PET-MAD-S 1.6.0 and another learned potential, from 240 starts and by brief heating. DFT relaxed 6 of the lowest. The bound state is the lowest that stayed whole, of those and of the reactions' own starts, and a lower one may exist.", "search_for_reactions": "The sorts of reaction were chosen by rule, from the molecule's groups and the face's sites. Each was searched with the potential PET-MAD (PET-MAD-S 1.6, learned from r²SCAN without spin), with D3(BJ) added, from many docked starts at a few sites of each kind and from the lowest poses, by climbing from half-made bonds and by driving them. A second search with a learned potential proposed further paths. DFT followed the likeliest paths of the likeliest sorts, going by their tops and by how firmly their products are held. A product is its own path's, and a lower one may lie at another site. A saddle has a negative curvature in DFT, and was followed down on both sides. No barrier was searched for between the gas, the bound state and a path's own start. A lower path, or another reaction altogether, may exist.", "warnings": "The optimiser's points go through the program's interface for dynamics, which can warn of a trajectory's energy whenever the search jumps to an unrelated structure. A real change of electronic state at a given structure shows against its single point, and is then listed as a doubt.", "states": "All of these are r²SCAN+rVV10's, unless a key names another method. An atom's number is its place in the cell, and a bonded neighbour is any atom within about 1.3 times the sum of the covalent radii, which at a saddle can be a mere contact. Energies count from the surface before the step, with any arriving gas far away. An imaginary wavenumber is from DFT's curvature along a direction that the optimiser's model gave, so its size is a lower limit. A slab's gap and edges are those of the whole thin slab at its k-points, surface states and underside included, so they aren't the material's own. Where a molecule has no bound empty level, its LUMO is a state of its box. The dipole is the whole cell's, and is positive where its positive end is on top. Lists of vibrations hold the other atoms still, and so can give a smaller imaginary one. Positions are those of the molecule and the atoms that hold it, with the vacuum along +z."}, "known_errors": ["This method's transition states missed our check against measurements: r²SCAN+rVV10 put 18 of 19, mostly of small molecules on silicon and metals, lower against the gas than experiments do, and was off by 0.38 eV on average (76% of their mean size, or 3.7 decades in a rate at 250 °C), and rev-vdW-DF2 by 0.30 eV (59%). A second check judged r²SCAN+rVV10's mean errors by pass marks that we fixed beforehand. Its measurements are mostly of small molecules, and its desorptions mostly of weakly bound ones, near 200 K. The 55 free-energy barriers to desorption from metals were 22% off, mostly too high, which passes, but is no better than guessing one value for all (rev-vdW-DF2 was 30% off, mostly too low, and misses). Without Au and Ag r²SCAN+rVV10's error is 32%, which would miss. The 31 on bare oxides and graphite were 18% off, which passes (rev-vdW-DF2 was 29% off, and misses). The 20 prefactors of desorption were 1.5 decades off, mostly too high, which only just passes, but is no better than guessing one value for all. The 16 free-energy barriers to a first reaction on metals were 26% off, mostly too low, which misses (rev-vdW-DF2 was 26% off, mostly too low, and misses). The 14 free-energy barriers to a layer's decomposition on metals were 51% off, mostly too high, which misses, and is no better than guessing one value for all (rev-vdW-DF2 was 50% off, and misses). The worst was four times too high, in a perfect layer that left its fragments no free site, and 3 more layers gave no value. The 10 chances that a precursor reacts at a collision were 4.2 decades off, too high in 8, which misses, and is no better than guessing one value for all (rev-vdW-DF2 was 4.0 decades off, too high in 8, and misses). About half of those references are our estimates from the dose that saturates a face, whereas the calculation is for its best site. The 12 chances that H₂ or CH₄ reacts at a collision with a metal were 1.6 decades off, too high in 12, which passes (rev-vdW-DF2 was 1.0 decades off, too high in 10, and passes). The 43 full layers' densities were 27% off, which misses. On metals the outcome was right for 42 of 43 molecules that react on heating, and 18 of 27 that leave whole, which misses. Another 5 of its slowest cases hadn't ended. No rate was checked for a precursor of Mo, Ru or Hf, on a native oxide, or for any precursor on a layer.", "In r²SCAN+rVV10, 39 bound states moved by 0.02 eV on average (1% of the binding), and by 0.2 eV at most. The tops of 34 fastest reactions moved by 0.11 eV (11% of the barrier): four were lower by 0.1 to 0.5 eV, and three were higher, the worst by 0.8 and 1.2 eV. Once a slower reaction's top fell by 0.5 eV, which made it the fastest. Both searches share their potentials and their rules for sites, so they can miss the same path.", "Outside the rates, energies are electronic ones, extrapolated to no smearing, with no zero-point, thermal or entropy terms and no spin–orbit coupling. They hold for this slab and coverage, and the slab's size wasn't varied for this case.", "The face is one ideal slab, without steps, defects or impurities other than any that its description names, and it carries one such molecule in each cell.", "These are calculated steps on ideal slabs, and no forecast of whether or where a film grows, even where the methods agree. A rule that we built on such steps called 22 of 50 published cases of selective deposition rightly (44%), where always saying “no selectivity” gets 25.", "The SiO₂ slab isn't in its lowest form. The values here count from the slab as it was prepared, unless they say otherwise."], "doubts": ["This is one patch of 1.5 nm² of one glass, whose sites differ from each other and from other patches'. It has strained small rings, and hollows about 5 Å deep."], "binding": {"value": {"quantity": "adsorption energy, which is negative where it binds. With its sign turned it's the barrier to desorption, if none lies in the way of adsorption", "eV": {"r²SCAN+rVV10": -1.26, "HSE06-D3(BJ)": -1.34, "optB88-vdW": -1.53, "rev-vdW-DF2": -1.15, "ωB97M-V": -1.33}, "agreement": "The slab's 5 methods with dispersion agree on the sign, and span 0.38 eV, or 30% of r²SCAN+rVV10's value."}, "relaxed_poses_above_the_lowest_in_r²SCAN+rVV10_eV": "0.00, 0.01, 0.03, 0.26, 0.31, 0.38. These are the relaxations' own energies, before any search for a lower magnetic state.", "held_by": "1 hydrogen bond between its O and the face's H", "shortest_distances_Å": {"its O to the face's H": 1.71}, "states": {"the surface alone": {"bonded_neighbours_Å": {"O100": "H101 0.96, Si79 1.63", "H101": "O100 0.96"}, "bader_charges_e": {"O100": -1.44, "H101": 0.62}, "gap_eV": {"r²SCAN+rVV10": 6.22, "HSE06-D3(BJ)": 7.34}, "band_edges_from_the_vacuum_eV": {"r²SCAN+rVV10": {"highest_filled": -8.15, "lowest_empty": -1.93}, "HSE06-D3(BJ)": {"highest_filled": -9.09, "lowest_empty": -1.75}}, "dipole_e_Å": -0.49}, "the free molecule": {"bonded_neighbours_Å": {"O107": "C106 1.25"}, "bader_charges_e": {"O107": -1.2}, "homo_lumo_gap_eV": {"r²SCAN+rVV10": 4.04, "HSE06-D3(BJ)": 4.93}}, "the bound molecule": {"bonded_neighbours_Å": {"O100": "H101 0.99, Si79 1.62", "H101": "O100 0.99", "O107": "C106 1.27"}, "bader_charges_e": {"O100": -1.5, "H101": 0.66, "O107": -1.24, "sum over the atoms from the gas": 0.04}, "gap_eV": {"r²SCAN+rVV10": 3.93, "HSE06-D3(BJ)": 4.8}, "dipole_e_Å": -0.33}}, "vibrations": {"method": "r²SCAN+rVV10, harmonic, with imaginary wavenumbers written as negative", "moving_atoms": "C11H21O2", "zero_point_energy_less_the_reactants_eV": 0.06, "wavenumbers_per_cm": [3248, 3239, 3130, 3123, 3122, 3119, 3115, 3110, 3109, 3104, 3097, 3096, 3092, 3091, 3030, 3027, 3024, 3023, 3021, 3019, 2901, 1625, 1577, 1517, 1512, 1501, 1497, 1493, 1487, 1486, 1479, 1473, 1471, 1469, 1465, 1461, 1416, 1415, 1383, 1383, 1377, 1375, 1350, 1304, 1273, 1236, 1235, 1219, 1215, 1163, 1161, 1060, 1047, 1041, 1039, 1034, 1005, 963, 963, 960, 950, 948, 941, 939, 885, 829, 827, 778, 754, 731, 720, 597, 552, 495, 474, 411, 388, 380, 370, 359, 321, 318, 314, 297, 283, 273, 268, 257, 241, 220, 213, 134, 125, 106, 100, 75, 65, 48, 44, 38, 31, 25]}, "positions_Å": "Si79 11.20 6.60 14.84; O100 11.14 5.31 15.82; H101 12.02 5.00 16.14; C102 15.82 2.39 17.14; C103 15.12 3.26 16.09; C104 13.81 2.59 15.68; C105 16.04 3.44 14.87; C106 14.83 4.65 16.66; O107 13.66 5.13 16.58; C108 15.88 5.40 17.26; C109 15.66 6.66 17.77; O110 14.47 7.22 17.68; C111 16.69 7.53 18.43; C112 16.86 8.78 17.55; C113 18.04 6.81 18.57; C114 16.17 7.93 19.82; H115 16.80 2.79 17.42; H116 15.99 1.40 16.71; H117 15.21 2.27 18.03; H118 13.28 3.16 14.91; H119 13.16 2.48 16.54; H120 14.02 1.60 15.28; H121 17.00 3.86 15.16; H122 15.59 4.10 14.13; H123 16.21 2.47 14.41; H124 16.87 4.97 17.32; H125 13.88 6.54 17.23; H126 15.93 9.34 17.48; H127 17.63 9.43 17.99; H128 17.18 8.50 16.55; H129 18.74 7.49 19.07; H130 17.95 5.91 19.19; H131 18.46 6.55 17.60; H132 16.89 8.60 20.29; H133 16.04 7.06 20.46; H134 15.22 8.45 19.74"}, "reactions": [{"sort": "condensation of its O–H with the face's O–H group", "equation": "OH* + Hthd → thd* + H₂O", "reacting_bonds": {"where_the_path's_search_began": "in place of an OH bonded to one Si, with the acid's other O binding", "bonds_to_form": ["H125–O92", "Si71–O107"], "bonds_to_break": ["O110–H125", "Si71–O92"]}, "outcome": "Two saddles were found on the path. The product has a lower form, which DFT relaxed from another start, and the way to it wasn't calculated.", "values": [{"quantity": "barrier, from the bound molecule to the highest saddle", "eV": {"r²SCAN+rVV10": 1.2, "HSE06-D3(BJ)": 1.32, "optB88-vdW": 1.22, "rev-vdW-DF2": 1.21, "ωB97M-V": 1.28}, "agreement": "The slab's 5 methods with dispersion span 0.12 eV, or 10% of r²SCAN+rVV10's value."}, {"quantity": "energy of the highest saddle, from the reactants apart", "eV": {"r²SCAN+rVV10": -0.06, "HSE06-D3(BJ)": -0.03, "optB88-vdW": -0.31, "rev-vdW-DF2": 0.06, "ωB97M-V": -0.05}, "agreement": "The slab's 5 methods with dispersion disagree on the sign, and span 0.37 eV, about a value near zero."}, {"quantity": "reaction energy with all the products on the surface, from the reactants apart", "eV": {"r²SCAN+rVV10": -0.61, "HSE06-D3(BJ)": -0.67, "optB88-vdW": -0.89, "rev-vdW-DF2": -0.45, "ωB97M-V": -0.76}, "agreement": "The slab's 5 methods with dispersion agree on the sign, and span 0.44 eV, or 72% of r²SCAN+rVV10's value."}, {"quantity": "reaction energy with the by-product in the gas, from the reactants apart", "eV": {"r²SCAN+rVV10": -0.17, "HSE06-D3(BJ)": -0.32, "optB88-vdW": -0.48, "rev-vdW-DF2": -0.11, "ωB97M-V": -0.36}, "agreement": "The slab's 5 methods with dispersion agree on the sign, and span 0.37 eV, or 218% of r²SCAN+rVV10's value."}, {"quantity": "the same, with the product in its settled form", "eV": {"r²SCAN+rVV10": -0.32, "HSE06-D3(BJ)": -0.35, "optB88-vdW": -0.5, "rev-vdW-DF2": -0.19, "ωB97M-V": -0.47}, "agreement": "The slab's 5 methods with dispersion agree on the sign, and span 0.31 eV, or 97% of r²SCAN+rVV10's value."}, {"quantity": "desorption energy of the by-product, which includes the surface's relaxation afterwards, with no barrier searched for", "eV": {"r²SCAN+rVV10": 0.44, "HSE06-D3(BJ)": 0.35, "optB88-vdW": 0.41, "rev-vdW-DF2": 0.34, "ωB97M-V": 0.4}, "agreement": "The slab's 5 methods with dispersion agree on the sign, and span 0.10 eV, or 23% of r²SCAN+rVV10's value."}], "states": [{"state": "the path's start", "is": "a minimum", "energy_eV": -0.88, "lengths_Å": {"H125–O92": 3.44, "Si71–O107": 4.83, "O110–H125": 1.03, "Si71–O92": 1.61}, "bonded_neighbours_Å": {"Si71": "O92 1.61, O78 1.61, O65 1.62, O66 1.64", "O92": "H93 0.96, Si71 1.61", "O107": "C106 1.25", "O110": "H125 1.03, C109 1.32", "H125": "O110 1.03"}, "bader_charges_e": {"Si71": 3.35, "O92": -1.43, "O107": -1.2, "O110": -1.21, "H125": 0.64, "sum over the atoms from the gas": 0.02}, "gap_eV": {"r²SCAN+rVV10": 3.97, "HSE06-D3(BJ)": 4.87}, "dipole_e_Å": -0.2}, {"state": "saddle 1", "is": "a saddle", "energy_eV": -0.08, "lengths_Å": {"H125–O92": 1.25, "Si71–O107": 1.78, "O110–H125": 1.16, "Si71–O92": 1.81}, "angles_deg": {"O110–H125–O92": 177, "Si71–O92–H125": 106, "O92–Si71–O107": 79}, "imaginary_wavenumber_per_cm": 353, "bonded_neighbours_Å": {"Si71": "O65 1.64, O78 1.67, O66 1.71, O107 1.78, O92 1.81", "O92": "H93 0.97, H125 1.25, Si71 1.81", "O107": "C106 1.30, Si71 1.78", "O110": "H125 1.16, C109 1.29", "H125": "O110 1.16, O92 1.25"}, "bader_charges_e": {"Si71": 3.36, "O92": -1.38, "O107": -1.38, "O110": -1.23, "H125": 0.65}, "gap_eV": {"r²SCAN+rVV10": 3.45, "HSE06-D3(BJ)": 4.31}, "dipole_e_Å": 0.18}, {"state": "intermediate 1", "is": "a minimum", "energy_eV": -0.15, "lengths_Å": {"H125–O92": 1.02, "Si71–O107": 1.71, "O110–H125": 1.51, "Si71–O92": 1.93}}, {"state": "saddle 2", "is": "a saddle", "energy_eV": -0.06, "lengths_Å": {"H125–O92": 1.0, "Si71–O107": 1.68, "O110–H125": 1.55, "Si71–O92": 2.01}, "angles_deg": {"O110–H125–O92": 161, "Si71–O92–H125": 113, "O92–Si71–O107": 80}, "imaginary_wavenumber_per_cm": 207, "bonded_neighbours_Å": {"Si71": "O65 1.62, O78 1.64, O107 1.68, O66 1.70, O92 2.01", "O92": "H93 0.97, H125 1.00, Si71 2.01", "O107": "C106 1.32, Si71 1.68", "O110": "C109 1.26", "H125": "O92 1.00"}, "bader_charges_e": {"Si71": 3.37, "O92": -1.33, "O107": -1.43, "O110": -1.23, "H125": 0.66}, "gap_eV": {"r²SCAN+rVV10": 3.62, "HSE06-D3(BJ)": 4.51}, "dipole_e_Å": 0.14}, {"state": "the path's end", "is": "a minimum", "energy_eV": -0.61, "lengths_Å": {"H125–O92": 0.97, "Si71–O107": 1.63, "O110–H125": 2.46, "Si71–O92": 3.84}, "bonded_neighbours_Å": {"Si71": "O65 1.61, O78 1.61, O107 1.63, O66 1.64", "O92": "H93 0.97, H125 0.97", "O107": "C106 1.35, Si71 1.63", "O110": "C109 1.24", "H125": "O92 0.97"}, "bader_charges_e": {"Si71": 3.36, "O92": -1.17, "O107": -1.45, "O110": -1.22, "H125": 0.6}, "gap_eV": {"r²SCAN+rVV10": 3.43, "HSE06-D3(BJ)": 4.7}, "dipole_e_Å": -0.35}, {"state": "the surface after the step", "is": "a minimum", "lengths_Å": {"Si71–O107": 1.62}, "bonded_neighbours_Å": {"Si71": "O78 1.60, O65 1.60, O107 1.62, O66 1.64", "O107": "C106 1.34, Si71 1.62", "O110": "C109 1.24"}, "bader_charges_e": {"Si71": 3.36, "O107": -1.45, "O110": -1.22}, "gap_eV": {"r²SCAN+rVV10": 3.57, "HSE06-D3(BJ)": 4.84}, "band_edges_from_the_vacuum_eV": {"r²SCAN+rVV10": {"highest_filled": -6.19, "lowest_empty": -2.61}, "HSE06-D3(BJ)": {"highest_filled": -7.04, "lowest_empty": -2.2}}, "dipole_e_Å": -0.25}, {"state": "the leaving gas", "is": "a molecule of H₂O", "lengths_Å": {"H125–O92": 0.96}, "bonded_neighbours_Å": {"O92": "H93 0.96, H125 0.96", "H125": "O92 0.96"}, "bader_charges_e": {"O92": -1.14, "H125": 0.57}, "homo_lumo_gap_eV": {"r²SCAN+rVV10": 7.22, "HSE06-D3(BJ)": 7.97}}, {"state": "the settled product", "bonded_neighbours_Å": {"Si71": "O78 1.64, O66 1.67, O65 1.68, O110 1.71, O107 1.90", "O107": "C106 1.28, Si71 1.90", "O110": "C109 1.31, Si71 1.71"}, "bader_charges_e": {"Si71": 3.37, "O107": -1.32, "O110": -1.39}, "gap_eV": {"r²SCAN+rVV10": 3.83, "HSE06-D3(BJ)": 4.74}, "dipole_e_Å": 0.22}], "vibrations_at_its_top": {"method": "r²SCAN+rVV10, harmonic, with imaginary wavenumbers written as negative", "moving_atoms": "C11H23O4Si", "zero_point_energy_less_the_reactants_eV": 0.03, "wavenumbers_per_cm": [3683, 3345, 3322, 3204, 3136, 3125, 3122, 3107, 3106, 3100, 3099, 3097, 3095, 3094, 3090, 3089, 3027, 3025, 3020, 3020, 3016, 3014, 2944, 1614, 1546, 1514, 1511, 1499, 1496, 1494, 1490, 1478, 1476, 1475, 1474, 1469, 1466, 1464, 1424, 1420, 1407, 1387, 1384, 1381, 1376, 1292, 1260, 1245, 1230, 1213, 1205, 1193, 1150, 1078, 1065, 1045, 1042, 1039, 1029, 998, 965, 963, 959, 945, 945, 938, 937, 883, 856, 836, 828, 824, 769, 762, 758, 726, 682, 659, 648, 600, 559, 512, 472, 468, 449, 407, 384, 375, 371, 352, 346, 329, 329, 325, 315, 305, 286, 278, 272, 263, 260, 241, 230, 217, 208, 187, 178, 115, 95, 92, 80, 51, 48, 42, 34, 25, -220]}, "positions_Å": {"saddle 2": "O65 10.76 1.80 13.40; O66 10.49 -0.77 13.80; Si71 10.36 0.74 14.56; O78 8.74 0.74 14.79; O92 10.28 2.32 15.80; H93 9.54 2.55 16.38; C102 11.21 -0.06 19.01; C103 11.72 -0.70 17.71; C104 10.60 -1.53 17.08; C105 12.91 -1.63 18.02; C106 12.18 0.41 16.76; O107 11.68 0.39 15.54; C108 13.16 1.29 17.13; C109 13.51 2.52 16.47; O110 12.67 3.15 15.78; C111 14.91 3.10 16.59; C112 15.57 2.85 15.22; C113 15.75 2.43 17.67; C114 14.82 4.61 16.85; H115 11.99 0.51 19.51; H116 10.87 -0.85 19.69; H117 10.37 0.61 18.81; H118 10.91 -2.01 16.16; H119 9.71 -0.92 16.87; H120 10.29 -2.31 17.78; H121 13.70 -1.10 18.55; H122 13.34 -2.05 17.11; H123 12.57 -2.45 18.65; H124 13.70 1.06 18.03; H125 11.18 2.74 15.96; H126 15.01 3.36 14.43; H127 16.59 3.25 15.25; H128 15.63 1.79 14.99; H129 16.75 2.88 17.67; H130 15.33 2.57 18.67; H131 15.88 1.36 17.48; H132 15.83 5.03 16.90; H133 14.31 4.83 17.79; H134 14.29 5.12 16.04", "the surface after the step": "O65 10.71 1.81 13.41; O66 10.56 -0.79 13.90; Si71 10.25 0.71 14.48; O78 8.70 0.98 14.79; C102 11.15 -0.03 18.74; C103 11.82 -0.69 17.52; C104 10.85 -1.73 16.94; C105 13.11 -1.38 17.97; C106 12.08 0.44 16.54; O107 10.97 0.88 15.93; C108 13.26 1.11 16.45; C109 13.40 2.47 15.98; O110 12.51 3.06 15.36; C111 14.71 3.20 16.31; C112 15.71 2.76 15.22; C113 15.28 2.83 17.69; C114 14.51 4.71 16.23; H115 11.81 0.70 19.20; H116 10.90 -0.80 19.47; H117 10.23 0.48 18.44; H118 11.25 -2.21 16.05; H119 9.89 -1.29 16.70; H120 10.68 -2.51 17.68; H121 13.75 -0.71 18.53; H122 13.68 -1.78 17.13; H123 12.86 -2.21 18.63; H124 14.10 0.68 16.98; H126 15.38 3.09 14.23; H127 16.68 3.21 15.43; H128 15.85 1.68 15.21; H129 16.14 3.46 17.89; H130 14.54 2.99 18.47; H131 15.62 1.80 17.73; H132 15.46 5.22 16.40; H133 13.79 5.05 16.98; H134 14.15 5.00 15.25"}}, {"sort": "scission of its O–H bond", "equation": "Hthd → thd* + H*, by O–H scission, opening one of the face's Si–O bonds", "reacting_bonds": {"where_the_path's_search_began": "with the molecule's H brought to an O atom bonded to two Si, and its O to a Si atom bonded to four O, across the bond between those", "bonds_to_form": ["H125–O80", "O107–Si75"], "bonds_to_break": ["O110–H125", "O80–Si75"]}, "outcome": "One saddle was found on the path. The product has a lower form, which a learned potential found and DFT relaxed, and the way to it wasn't calculated. The reaction energy is that form's.", "values": [{"quantity": "barrier, from the bound molecule to the highest saddle", "eV": {"r²SCAN+rVV10": 1.38, "HSE06-D3(BJ)": 1.46, "optB88-vdW": 1.41, "rev-vdW-DF2": 1.42, "ωB97M-V": 1.35}, "agreement": "The slab's 5 methods with dispersion span 0.11 eV, or 8% of r²SCAN+rVV10's value."}, {"quantity": "energy of the highest saddle, from the reactants apart", "eV": {"r²SCAN+rVV10": 0.12, "HSE06-D3(BJ)": 0.12, "optB88-vdW": -0.12, "rev-vdW-DF2": 0.26, "ωB97M-V": 0.03}, "agreement": "The slab's 5 methods with dispersion disagree on the sign, and span 0.38 eV, or 317% of r²SCAN+rVV10's value."}, {"quantity": "reaction energy with all the products on the surface, from the reactants apart", "eV": {"r²SCAN+rVV10": -0.61, "HSE06-D3(BJ)": -0.63, "optB88-vdW": -0.78, "rev-vdW-DF2": -0.41, "ωB97M-V": -0.75}, "agreement": "The slab's 5 methods with dispersion agree on the sign, and span 0.37 eV, or 61% of r²SCAN+rVV10's value."}], "states": [{"state": "the saddle", "is": "a saddle", "energy_eV": 0.12, "lengths_Å": {"H125–O80": 1.01, "O107–Si75": 1.66, "O110–H125": 1.5, "O80–Si75": 2.39}, "angles_deg": {"O110–H125–O80": 169, "Si75–O80–H125": 91, "O80–Si75–O107": 70}, "imaginary_wavenumber_per_cm": 78, "bonded_neighbours_Å": {"Si75": "O73 1.63, O64 1.64, O89 1.65, O107 1.66", "O80": "H125 1.01, Si79 1.60", "O107": "C106 1.34, Si75 1.66", "O110": "C109 1.24", "H125": "O80 1.01"}, "bader_charges_e": {"Si75": 3.35, "O80": -1.52, "O107": -1.42, "O110": -1.22, "H125": 0.67, "sum over the atoms from the gas": -0.1}, "gap_eV": {"r²SCAN+rVV10": 3.71, "HSE06-D3(BJ)": 4.71}, "dipole_e_Å": -0.11}, {"state": "the settled product", "bonded_neighbours_Å": {"Si75": "O73 1.61, O64 1.62, O107 1.62, O89 1.62", "O80": "H125 0.99, Si79 1.60", "O107": "C106 1.35, Si75 1.62", "O110": "C109 1.23", "H125": "O80 0.99"}, "bader_charges_e": {"Si75": 3.36, "O80": -1.52, "O107": -1.45, "O110": -1.2, "H125": 0.67}, "gap_eV": {"r²SCAN+rVV10": 3.85, "HSE06-D3(BJ)": 5.07}, "dipole_e_Å": -0.04}]}], "rates": {"about": "Rates are by transition-state theory, from each named method's energies on r²SCAN+rVV10's structures, with a value for each temperature. The spread is the range of the methods' logarithms. rev-vdW-DF2 and optB88-vdW are close kin, so their agreement shows little. Gases are ideal, with their translation, rigid rotation, symmetry number and spin. Calculated vibrations are r²SCAN+rVV10's harmonic ones, of the whole molecule and of the surface's light atoms that it engages. A small imaginary one counts as real, and any under 50 cm⁻¹ is raised to that. Estimated vibrations come from a rule of ours, which turns a gas's rigid motions into soft vibrations and is fitted to calculated ones, so their prefactors are only typical ones. On 919 calculated states, most of them outside that fit, it misses the free energy's thermal part by 12% on average (about 13-fold in a rate at 280 °C), and by far more with bulky ligands, so it's shifted to match a like calculated state where there is one. Every site is taken to cover 0.2 nm², to match the calculated one, to ignore its neighbours and to trap each molecule that strikes it while it's empty. Desorption follows from that by detailed balance. “At once” marks a constant over kT/h, about 10¹³ s⁻¹, where this theory fails and no spread is given. A reaction's rate is how fast an unreacted site is converted for good, if that were its only reaction. A product can fall back until its by-product leaves, or until a further step uses it up, which is assumed to take a second. Only the time that a site spends unreacted is counted, so a rate can exceed that step's. The rate includes the wait for a molecule, so it can't exceed the collisions, and methods that all reach that limit may still differ on the barrier. Tunnelling, other conformers and a weakly bound molecule's free gliding are left out, so the spread isn't the whole error. These are single steps on an ideal face, and not rates of growth.", "celsius": [150, 250, 350, 450], "gas_pressure_Pa": 10, "log10_collisions_with_a_site_per_second": [4.3, 4.2, 4.2, 4.2], "the_whole_molecule": {"vibrations": "calculated", "entropy_of_adsorption_J_per_mol_K_at_250_C_and_1_bar": -201, "desorption": {"log10_prefactor_per_second_at_250_C": 18.5, "arrhenius_activation_energy_eV_at_250_C": {"r²SCAN+rVV10": 1.14, "rev-vdW-DF2": 1.03, "optB88-vdW": 1.4, "HSE06-D3(BJ)": 1.22, "ωB97M-V": 1.2}, "log10_rate_constant_per_second": {"r²SCAN+rVV10": [4.9, 7.5, 9.3, 10.5], "rev-vdW-DF2": [6.2, 8.6, 10.2, 11.3], "optB88-vdW": [1.7, 5.0, 7.1, 8.7], "HSE06-D3(BJ)": [3.9, 6.7, 8.6, 9.9], "ωB97M-V": [4.2, 6.9, 8.8, 10.1], "spread": [4.5, 3.6, 3.1, 2.6]}}, "log10_share_of_sites_taken_if_it_did_not_react": {"r²SCAN+rVV10": [-0.7, -3.3, -5.1, -6.4], "rev-vdW-DF2": [-1.9, -4.3, -6.0, -7.1], "optB88-vdW": [0.0, -0.8, -2.9, -4.5], "HSE06-D3(BJ)": [-0.2, -2.5, -4.4, -5.8], "ωB97M-V": [-0.2, -2.7, -4.6, -5.9], "spread": [1.9, 3.5, 3.1, 2.6]}}, "reactions": [{"equation": "OH* + Hthd → thd* + H₂O", "vibrations": "calculated", "over_its_transition_state_from_the_bound_molecule": {"log10_prefactor_per_second_at_250_C": 12.0, "arrhenius_activation_energy_eV_at_250_C": {"r²SCAN+rVV10": 1.17, "rev-vdW-DF2": 1.18, "optB88-vdW": 1.19, "HSE06-D3(BJ)": 1.29, "ωB97M-V": 1.25}, "log10_rate_constant_per_second": {"r²SCAN+rVV10": [-2.0, 0.7, 2.5, 3.8], "rev-vdW-DF2": [-2.1, 0.6, 2.4, 3.7], "optB88-vdW": [-2.2, 0.5, 2.4, 3.7], "HSE06-D3(BJ)": [-3.4, -0.5, 1.5, 3.0], "ωB97M-V": [-2.9, -0.1, 1.9, 3.3], "spread": [1.4, 1.2, 1.0, 0.8]}}, "log10_reverse_rate_constant_per_second": {"r²SCAN+rVV10": [5.7, 6.9, 7.7, 8.2], "rev-vdW-DF2": [6.2, 7.3, 8.0, 8.6], "optB88-vdW": [5.4, 6.7, 7.5, 8.1], "HSE06-D3(BJ)": [4.6, 6.0, 6.9, 7.6], "ωB97M-V": [3.8, 5.4, 6.4, 7.2], "spread": [2.4, 1.9, 1.6, 1.4]}, "desorption_of_its_by_product": {"log10_prefactor_per_second_at_250_C": 15.6, "arrhenius_activation_energy_eV_at_250_C": {"r²SCAN+rVV10": 0.33, "optB88-vdW": 0.3, "ωB97M-V": 0.29}, "log10_rate_constant_per_second": {"r²SCAN+rVV10": [11.6, 12.4, 12.9, "at once"], "rev-vdW-DF2": [12.8, "at once", "at once", "at once"], "optB88-vdW": [12.0, 12.7, "at once", "at once"], "HSE06-D3(BJ)": [12.7, "at once", "at once", "at once"], "ωB97M-V": [12.1, 12.8, "at once", "at once"], "spread": [1.2, null, null, null]}}, "log10_chance_that_a_colliding_molecule_reacts_before_it_leaves": {"r²SCAN+rVV10": [-6.9, -6.9, -6.8, -6.7], "rev-vdW-DF2": [-8.3, -8.0, -7.7, -7.5], "optB88-vdW": [-3.9, -4.4, -4.8, -5.0], "HSE06-D3(BJ)": [-7.3, -7.2, -7.1, -7.0], "ωB97M-V": [-7.1, -7.0, -6.9, -6.8], "spread": [4.4, 3.6, 2.9, 2.5]}, "log10_rate_per_site_per_second_if_it_were_the_only_reaction": {"r²SCAN+rVV10": [-2.7, -2.6, -2.6, -2.6], "rev-vdW-DF2": [-4.0, -3.8, -3.5, -3.4], "optB88-vdW": [-2.2, -0.3, -0.6, -0.8], "HSE06-D3(BJ)": [-3.5, -2.9, -2.9, -2.8], "ωB97M-V": [-3.2, -2.7, -2.7, -2.6], "spread": [1.8, 3.5, 2.9, 2.6]}}, {"equation": "Hthd → thd* + H*, by O–H scission, opening one of the face's Si–O bonds", "note": "By r²SCAN+rVV10 at 150 °C its product mostly falls back, so its rate rests on the assumed further step, and would be higher if that is quicker.", "vibrations": "calculated and estimated", "over_its_transition_state_from_the_bound_molecule": {"log10_prefactor_per_second_at_250_C": 12.0, "log10_rate_constant_per_second": {"r²SCAN+rVV10": [-4.2, -1.1, 1.0, 2.5], "rev-vdW-DF2": [-4.6, -1.4, 0.7, 2.3], "optB88-vdW": [-4.5, -1.4, 0.8, 2.3], "HSE06-D3(BJ)": [-5.1, -1.8, 0.4, 2.0], "ωB97M-V": [-3.8, -0.8, 1.3, 2.7], "spread": [1.3, 1.0, 0.9, 0.7]}}, "log10_rate_per_site_per_second_if_it_were_the_only_reaction": {"r²SCAN+rVV10": [-8.7, -10.0, -10.9, -11.5], "rev-vdW-DF2": [-11.0, -11.9, -12.5, -12.9], "optB88-vdW": [-9.1, -8.4, -9.5, -10.3], "HSE06-D3(BJ)": [-8.9, -9.8, -10.7, -11.4], "ωB97M-V": [-7.4, -8.6, -9.7, -10.5], "spread": [3.6, 3.5, 3.0, 2.6]}}]}, "run_times": ["placing of the adsorbate's starts, by geometry alone: 8 s on 4 vCPUs (Intel Xeon).", "relaxations with a learned potential, and not DFT, 2 runs (134 atoms): 2 to 74 s each on one shared H100.", "anneals by molecular dynamics, and relaxations with a learned potential, and not DFT, 3 runs (131 to 134 atoms): 37 to 58 s each on one shared H100.", "search for poses with the learned potential PET-MAD-S 1.6.0 and D3 (134 atoms): 2,038 s on 16 vCPUs (AMD EPYC).", "r²SCAN+rVV10 relaxation, with the learned potential PET-MAD choosing the steps, 14 runs (101 to 134 atoms): 36 to 143 s each on 16 vCPUs (AMD EPYC, Intel Xeon).", "r²SCAN+rVV10 single point, with a search for lower electronic states, 17 runs (101 to 134 atoms): 47 to 138 s each on 16 vCPUs (AMD EPYC).", "r²SCAN+rVV10 relaxation of a molecule in the DFT code, with the learned potential PET-MAD choosing the steps (33 atoms): 45 s on 16 vCPUs (AMD EPYC).", "r²SCAN+rVV10 single point of a molecule in the DFT code, with a search for lower electronic states (33 atoms): 26 s on 16 vCPUs (AMD EPYC).", "search for the step's paths with the learned potential PET-MAD and D3(BJ), 2 runs (134 atoms): 9,691 to 9,997 s each on 16 vCPUs (AMD EPYC).", "first guesses at the step's saddles with the learned potential PET-MAD and D3(BJ), 2 runs (134 atoms): 399 to 633 s each on 16 vCPUs (AMD EPYC, Intel Xeon).", "searches for saddles and their ends with a learned potential, and not DFT, 6 runs (134 atoms): 19 to 679 s each on one shared H100.", "turning groups about their bonds, with no energies, 2 runs: 2 s each on 4 vCPUs (AMD EPYC).", "checks of the proposed structures with the learned potential PET-MAD and D3(BJ), 2 runs (134 atoms): 576 to 787 s each on 8 vCPUs (AMD EPYC).", "r²SCAN+rVV10 search for saddles and their ends in the DFT code, with the learned potential PET-MAD choosing the steps, 2 runs (134 atoms): 1,828 to 3,164 s each on 16 vCPUs (AMD EPYC).", "r²SCAN+rVV10 relaxation of a molecule in the DFT code, with the learned potential PET-MAD choosing the steps (3 atoms): 29 s on 8 vCPUs (Intel Xeon).", "r²SCAN+rVV10 single point of a molecule in the DFT code, with a search for lower electronic states (3 atoms): 27 s on 8 vCPUs (AMD EPYC).", "rev-vdW-DF2 single point of a molecule in the DFT code, with a search for lower electronic states (33 atoms): 28 s on 16 vCPUs (AMD EPYC).", "optB88-vdW single point of a molecule in the DFT code, with a search for lower electronic states (33 atoms): 21 s on 16 vCPUs (AMD EPYC).", "HSE06-D3(BJ) single point of a molecule in the DFT code, with a search for lower electronic states (33 atoms): 20 s on one H200.", "ωB97M-V single point of a molecule in the DFT code, with a search for lower electronic states (33 atoms): 23 s on one H200.", "rev-vdW-DF2 single point of a molecule in the DFT code, with a search for lower electronic states (3 atoms): 15 s on 8 vCPUs (AMD EPYC).", "optB88-vdW single point of a molecule in the DFT code, with a search for lower electronic states (3 atoms): 15 s on 8 vCPUs (AMD EPYC).", "HSE06-D3(BJ) single point of a molecule in the DFT code, with a search for lower electronic states (3 atoms): 15 s on 8 vCPUs (AMD EPYC).", "ωB97M-V single point of a molecule in the DFT code, with a search for lower electronic states (3 atoms): 44 s on 8 vCPUs (AMD EPYC).", "rev-vdW-DF2 single point, with a search for lower electronic states, 4 runs (101 to 134 atoms): 30 to 74 s each on 16 vCPUs (AMD EPYC).", "optB88-vdW single point, with a search for lower electronic states, 4 runs (101 to 134 atoms): 29 to 71 s each on 16 vCPUs (AMD EPYC).", "HSE06-D3(BJ) single point, with a search for lower electronic states, 3 runs (101 to 134 atoms): 13 to 20 s each on one H200.", "ωB97M-V single point, with a search for lower electronic states, 3 runs (101 to 134 atoms): 31 to 42 s each on one H200.", "rev-vdW-DF2 single points on 5 structures in the DFT code, with a search for lower electronic states (134 atoms): 275 s on 16 vCPUs (AMD EPYC).", "optB88-vdW single points on 5 structures in the DFT code, with a search for lower electronic states (134 atoms): 266 s on 16 vCPUs (AMD EPYC).", "HSE06-D3(BJ) single points on 5 structures in the DFT code, with a search for lower electronic states (134 atoms): 79 s on one H200.", "ωB97M-V single points on 5 structures in the DFT code, with a search for lower electronic states (134 atoms): 187 s on one H200.", "rev-vdW-DF2 single points on 3 structures in the DFT code, with a search for lower electronic states (134 atoms): 183 s on 16 vCPUs (AMD EPYC).", "optB88-vdW single points on 3 structures in the DFT code, with a search for lower electronic states (134 atoms): 233 s on 16 vCPUs (Intel Xeon).", "HSE06-D3(BJ) single points on 3 structures in the DFT code, with a search for lower electronic states (134 atoms): 52 s on one H200.", "ωB97M-V single points on 3 structures in the DFT code, with a search for lower electronic states (134 atoms): 117 s on one H200.", "r²SCAN+rVV10 force constants by finite differences in the DFT code, 17 runs (33 to 134 atoms): 56 to 1,598 s each on 16 vCPUs (AMD EPYC, Intel Xeon).", "r²SCAN+rVV10 force constants by finite differences in the DFT code (3 atoms): 78 s on 8 vCPUs (Intel Xeon).", "HSE06-D3(BJ) single point, with a search for lower electronic states (131 atoms): 426 s on 16 vCPUs (Intel Xeon).", "ωB97M-V single point, with a search for lower electronic states (131 atoms): 1,821 s on 16 vCPUs (Intel Xeon)."]}